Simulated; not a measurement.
{"material": "amorphous SiO₂/largely crystalline HfO₂ with an oxide layer of 75% Ra and 25% Ta", "family": "dipole layers between amorphous silica and largely crystalline hafnia", "design": {"dopant": "Ra", "codopant": "Ta", "share": 25}, "added_cations_1e14_per_cm2": {"Ra": 5.44, "Ta": 1.81}, "method": "Learned potentials made this structure. NEP89 quenched the two films, and PET-MAD relaxed them, and then, with every mass set to 25 u, melted the middle of the stack at 5000 K, held it at 3200 K for 4.5 ps, cooled it to 1400 K in 9 ps and then to 100 K, and relaxed it. r²SCAN at 500 eV (PAW, Γ point, dipole correction) then relaxed it for up to 12 steps, towards 0.12 eV/Å. Atoms tagged 0 stayed where the potentials put them, and those tagged 2 moved as one body. The undoped stacks' and crystalline oxides' values were calculated beforehand in the DFT code, with the same PAW files. A threshold shift is the vacuum step of a blank, which is the same stack with a layer of HfO₂, less this stack's.", "check_against_measurements": "This method missed its check: for six elements, differences between mean shifts were 0.32 V off, where 0.25 was allowed and predicting no change gives 0.44. That supports a large change's direction, and not its size. The other quantities are unchecked. No measured shift was compared for Ra.", "limits": "There is no silicon channel, gate metal or fixed charge, and the layer was put at the interface by hand. The potentials have no explicit long-range electrostatics. PET-MAD's energies favour large dipoles more than r²SCAN's do, so it probably exaggerates differences between layers. The slab's free faces can set its gap. The melt's height is fixed by an assumed volume for each oxide, which the added thickness mostly repeats.", "note": "This is one small glass. Its step scatters from glass to glass by 0.6 to 1.2 V, depending on the layer, so only the mean of many is a prediction. A state's shares are as the DFT code divides it among the atoms, and another division would give other shares.", "zero_of_the_shifts": "The blank only adds HfO₂ to HfO₂, which should shift nothing, yet its vacuum step lies 0.26 ± 0.05 V from that of the stack with no layer, for an unknown cause. So the zero of these shifts is unsure by about that much, and those from the blank were mostly more negative than the measured ones.", "threshold_shift_of_all_cells_V": {"mean": -0.951, "standard_error": 0.089, "cells": 128, "mean_from_the_stack_with_no_layer": -0.686}, "r2SCAN": {"vacuum_step_hafnia_less_silica_eV": -1.323, "slab_gap_eV": 4.081, "highest_filled_state_shares": {"O": 0.94, "Si": 0.04, "Hf": 0.0, "Ta": 0.0, "Ra": 0.01}, "lowest_empty_state_shares": {"O": 0.61, "Si": 0.01, "Hf": 0.22, "Ta": 0.02, "Ra": 0.14}, "threshold_shift_V": -0.454, "largest_force_left_eV_per_angstrom": 0.112, "dopants": {"Ra": {"effective_coordination_number": 5.79, "oxygen_bond_angstrom": 2.77, "share_of_its_oxygens_on_Si": 0.34, "share_of_its_oxygens_on_Hf": 0.66}, "Ta": {"effective_coordination_number": 4.62, "oxygen_bond_angstrom": 1.912, "share_of_its_oxygens_on_Si": 0.6, "share_of_its_oxygens_on_Hf": 0.1}}, "Si_O_Si_bridges": 42, "oxygens_on_one_Si": 12, "O_O_bonds": 0}, "structure_from_the_learned_potentials": {"cell_angstrom": [10.5, 10.5, 31.0], "elements": "O O Si O Si Si Si O O O O Si O O O O O O O Si O Si O Si O Si Si O O Si O Si O O O O O Si O O Si O Si Si O O Si O O O O Si Si O O O Si O Si O O O O O O O O Si O Si Si O O O O O Hf O O Hf Hf Hf O O Hf O O O O O Hf O O Hf Hf Hf Hf O O O O O Hf O Hf O O O Hf O O O O O O O Hf Hf Hf Hf Hf O Hf Hf O O O O O O Hf O O Hf O O O Hf O O Hf O O O Ta O Ra O O O O Ra O O O O O Ra Ra O Ra Ra Ta", "tags": "1010111001001001011010101001001001000011101110100000010011100111011000101121211111112112222112121211112112212112222211111121211111112111122111111111111111111111111", "positions_angstrom": [[3.638, 1.208, 10.254], [4.858, 1.587, 7.924], [4.988, 6.897, 9.772], [4.294, 5.002, 7.002], [0.926, 3.333, 11.503], [2.839, 0.931, 11.625], [5.185, 8.476, 14.284], [9.667, 4.363, 6.406], [8.791, 8.791, 8.55], [0.658, 3.869, 13.021], [9.619, 6.216, 8.07], [8.195, 3.984, 7.027], [4.187, 6.073, 10.873], [8.882, 0.385, 5.455], [7.023, 5.058, 6.671], [10.149, 3.439, 10.533], [2.601, 3.229, 6.19], [2.647, 9.8, 11.72], [3.405, 1.312, 13.102], [2.325, 1.642, 6.291], [1.724, 9.598, 14.178], [7.65, 1.052, 6.301], [4.821, 9.87, 15.075], [9.894, 7.629, 8.806], [6.203, 8.761, 13.088], [5.708, 5.776, 7.259], [1.197, 8.036, 6.53], [9.848, 6.13, 12.701], [0.794, 8.129, 8.128], [0.125, 5.529, 6.976], [5.759, 8.131, 10.488], [8.999, 10.402, 8.555], [2.305, 1.253, 7.894], [3.128, 5.263, 13.092], [0.942, 1.291, 5.548], [7.701, 0.554, 7.853], [5.988, 5.991, 8.846], [3.509, 1.893, 8.801], [7.141, 10.279, 11.275], [7.999, 7.704, 11.749], [3.542, 4.757, 11.541], [0.524, 9.231, 5.678], [6.75, 8.741, 11.578], [6.026, 0.272, 15.732], [1.448, 1.8, 11.494], [8.339, 3.732, 8.624], [2.452, 8.778, 12.974], [3.242, 3.494, 8.81], [4.696, 9.592, 7.367], [5.389, 7.23, 6.597], [7.774, 2.646, 6.248], [4.857, 0.524, 6.666], [4.173, 8.086, 7.275], [8.221, 5.178, 10.826], [3.883, 7.493, 8.768], [3.593, 0.827, 5.682], [8.584, 3.707, 10.205], [2.45, 0.428, 16.636], [9.013, 6.479, 11.372], [1.544, 5.079, 7.636], [6.196, 0.616, 5.767], [8.976, 1.044, 12.722], [4.504, 3.536, 11.651], [10.028, 7.226, 10.356], [0.556, 6.672, 5.909], [9.249, 0.479, 10.052], [1.992, 4.488, 10.99], [10.387, 0.167, 6.035], [2.803, 8.039, 6.414], [2.924, 4.26, 7.406], [8.269, 0.964, 11.257], [10.269, 0.291, 7.645], [4.915, 2.791, 22.248], [8.35, 1.002, 22.759], [5.982, 4.565, 23.721], [6.612, 9.82, 16.956], [1.707, 6.312, 24.698], [5.006, 6.346, 22.119], [7.247, 9.911, 21.01], [1.463, 6.356, 20.89], [7.345, 7.78, 16.896], [3.637, 1.914, 17.408], [6.984, 0.764, 14.54], [8.376, 8.122, 22.675], [9.392, 1.063, 24.476], [5.37, 1.608, 16.31], [0.462, 7.994, 21.563], [5.98, 1.065, 23.728], [8.178, 2.813, 24.823], [3.036, 8.063, 24.659], [6.87, 6.318, 23.103], [8.393, 2.975, 15.597], [0.474, 4.535, 21.319], [1.707, 9.809, 24.702], [3.935, 8.065, 22.796], [6.87, 2.814, 23.103], [1.667, 2.798, 20.918], [8.176, 6.307, 24.818], [4.294, 3.858, 17.4], [7.592, 6.351, 21.015], [9.961, 6.438, 19.954], [7.834, 0.925, 18.933], [9.394, 4.563, 24.463], [7.636, 2.906, 21.114], [3.466, 4.641, 18.985], [3.032, 1.061, 24.649], [10.455, 2.805, 23.76], [5.897, 7.534, 15.382], [6.87, 9.815, 23.106], [8.372, 4.648, 22.748], [2.483, 6.269, 22.82], [8.175, 9.809, 24.829], [10.454, 6.311, 23.762], [10.454, 9.809, 23.771], [5.979, 8.065, 23.73], [0.667, 4.558, 25.536], [3.994, 4.57, 22.827], [3.931, 1.036, 22.809], [6.302, 10.073, 19.122], [9.065, 4.651, 20.72], [2.148, 1.122, 14.738], [9.064, 4.004, 18.895], [9.392, 8.063, 24.472], [9.065, 8.132, 20.721], [3.034, 4.565, 24.648], [5.179, 8.332, 19.098], [2.564, 0.976, 21.085], [2.486, 9.74, 22.871], [3.778, 8.06, 13.622], [0.302, 1.742, 14.808], [6.184, 6.704, 19.607], [4.904, 9.815, 22.236], [0.667, 1.063, 25.545], [8.653, 1.134, 20.756], [9.114, 10.493, 15.756], [2.119, 6.092, 18.865], [2.958, 4.538, 20.956], [1.706, 2.81, 24.696], [0.666, 8.057, 25.543], [2.376, 2.856, 18.925], [1.6, 9.597, 20.881], [10.391, 2.059, 20.47], [5.269, 5.004, 19.673], [2.474, 2.854, 22.84], [1.265, 5.728, 13.246], [7.83, 8.307, 18.928], [3.129, 8.324, 17.343], [7.746, 2.483, 10.914], [6.761, 6.136, 17.8], [9.937, 9.971, 20.468], [1.631, 9.469, 18.947], [10.448, 0.592, 17.869], [9.021, 7.291, 16.172], [4.816, 0.828, 18.754], [2.971, 2.69, 15.555], [1.525, 7.538, 12.51], [1.163, 6.223, 14.956], [6.848, 3.273, 17.989], [10.408, 5.101, 16.977], [2.922, 7.977, 20.939], [5.118, 3.35, 14.052], [9.663, 8.584, 14.017], [8.893, 1.472, 14.667]]}, "structure_after_r2SCAN": {"cell_angstrom": [10.5, 10.5, 31.0], "elements": "O O Si O Si Si Si O O O O Si O O O O O O O Si O Si O Si O Si Si O O Si O Si O O O O O Si O O Si O Si Si O O Si O O O O Si Si O O O Si O Si O O O O O O O O Si O Si Si O O O O O Hf O O Hf Hf Hf O O Hf O O O O O Hf O O Hf Hf Hf Hf O O O O O Hf O Hf O O O Hf O O O O O O O Hf Hf Hf Hf Hf O Hf Hf O O O O O O Hf O O Hf O O O Hf O O Hf O O O Ta O Ra O O O O Ra O O O O O Ra Ra O Ra Ra Ta", "tags": "1010111001001001011010101001001001000011101110100000010011100111011000101121211111112112222112121211112112212112222211111121211111112111122111111111111111111111111", "positions_angstrom": [[3.595, 1.24, 10.276], [4.858, 1.587, 7.924], [4.96, 6.866, 9.787], [4.294, 5.002, 7.002], [0.895, 3.345, 11.468], [2.766, 0.967, 11.648], [5.138, 8.643, 14.268], [9.667, 4.363, 6.406], [8.791, 8.791, 8.55], [0.593, 3.9, 12.969], [9.619, 6.216, 8.07], [8.195, 3.984, 7.027], [4.122, 6.044, 10.848], [8.882, 0.385, 5.455], [7.023, 5.058, 6.671], [10.124, 3.487, 10.496], [2.601, 3.229, 6.19], [2.583, 9.83, 11.765], [3.262, 1.4, 13.132], [2.325, 1.642, 6.291], [1.741, 9.608, 14.268], [7.65, 1.052, 6.301], [4.658, 10.01, 15.04], [9.894, 7.629, 8.806], [6.2, 8.945, 13.095], [5.708, 5.776, 7.259], [1.197, 8.036, 6.53], [9.753, 6.2, 12.748], [0.794, 8.129, 8.128], [0.125, 5.529, 6.976], [5.7, 8.086, 10.544], [8.999, 10.402, 8.555], [2.305, 1.253, 7.894], [3.002, 5.317, 13.094], [0.942, 1.291, 5.548], [7.701, 0.554, 7.853], [5.988, 5.991, 8.846], [3.509, 1.893, 8.801], [7.027, 10.3, 11.091], [7.965, 7.776, 11.744], [3.487, 4.758, 11.58], [0.524, 9.231, 5.678], [6.696, 8.794, 11.567], [5.747, 0.491, 15.776], [1.356, 1.79, 11.447], [8.339, 3.732, 8.624], [2.425, 8.804, 13.029], [3.242, 3.494, 8.81], [4.696, 9.592, 7.367], [5.389, 7.23, 6.597], [7.774, 2.646, 6.248], [4.857, 0.524, 6.666], [4.173, 8.086, 7.275], [8.185, 5.209, 10.84], [3.883, 7.493, 8.768], [3.593, 0.827, 5.682], [8.559, 3.737, 10.21], [2.106, 0.592, 16.708], [8.963, 6.525, 11.389], [1.544, 5.079, 7.636], [6.196, 0.616, 5.767], [8.735, 0.942, 12.747], [4.51, 3.6, 11.782], [10.005, 7.223, 10.358], [0.556, 6.672, 5.909], [9.229, 0.475, 10.06], [2.008, 4.414, 10.935], [10.387, 0.167, 6.035], [2.803, 8.039, 6.414], [2.924, 4.26, 7.406], [8.179, 0.961, 11.228], [10.269, 0.291, 7.645], [4.434, 2.996, 22.39], [7.863, 1.188, 22.905], [5.492, 4.77, 23.858], [6.348, 10.072, 17.009], [1.217, 6.516, 24.835], [4.488, 6.525, 22.354], [6.774, 10.129, 21.12], [1.036, 6.58, 20.992], [7.184, 8.088, 16.93], [3.257, 2.104, 17.469], [6.715, 1.082, 14.633], [7.902, 8.345, 22.816], [8.902, 1.268, 24.612], [4.988, 1.759, 16.37], [0.018, 8.204, 21.688], [5.49, 1.27, 23.865], [7.688, 3.018, 24.959], [2.547, 8.268, 24.796], [6.38, 6.522, 23.24], [8.412, 3.044, 15.78], [0.078, 4.757, 21.46], [1.218, 10.014, 24.838], [3.446, 8.264, 22.935], [6.381, 3.019, 23.24], [1.256, 3.004, 21.023], [7.686, 6.512, 24.955], [3.902, 4.032, 17.514], [7.112, 6.595, 21.138], [9.518, 6.642, 20.105], [7.467, 1.157, 19.048], [8.904, 4.768, 24.6], [7.173, 3.106, 21.288], [3.045, 4.847, 19.084], [2.543, 1.266, 24.786], [9.966, 3.01, 23.896], [5.851, 7.735, 15.389], [6.381, 10.02, 23.243], [7.894, 4.87, 22.89], [1.977, 6.464, 22.952], [7.686, 10.014, 24.965], [9.965, 6.515, 23.899], [9.964, 10.014, 23.908], [5.49, 8.27, 23.866], [0.178, 4.763, 25.672], [3.513, 4.776, 22.977], [3.447, 1.236, 22.953], [5.949, 10.299, 19.165], [8.661, 4.86, 20.88], [1.971, 1.188, 14.743], [8.702, 4.15, 19.11], [8.903, 8.268, 24.608], [8.635, 8.374, 20.871], [2.545, 4.77, 24.784], [4.88, 8.509, 18.997], [2.156, 1.186, 21.209], [1.998, 9.961, 23.016], [3.801, 8.098, 13.56], [0.109, 1.653, 14.588], [5.952, 6.937, 19.507], [4.423, 10.014, 22.392], [0.177, 1.268, 25.682], [8.208, 1.354, 20.894], [8.867, 10.621, 15.833], [1.691, 6.291, 18.958], [2.575, 4.732, 21.055], [1.216, 3.015, 24.833], [0.176, 8.262, 25.68], [1.936, 3.04, 19.016], [1.143, 9.828, 20.981], [9.963, 2.278, 20.702], [4.854, 5.368, 19.644], [1.985, 3.054, 22.977], [1.137, 5.748, 13.358], [7.522, 8.566, 19.025], [2.688, 8.585, 17.392], [7.726, 2.5, 10.881], [6.736, 6.346, 17.792], [9.509, 10.207, 20.654], [1.183, 9.721, 19.07], [10.128, 1.046, 17.992], [8.882, 7.694, 16.242], [4.467, 1.039, 18.823], [2.674, 2.805, 15.585], [1.45, 7.572, 12.642], [0.993, 6.105, 15.095], [6.511, 3.481, 17.997], [9.937, 5.496, 17.258], [2.47, 8.197, 21.07], [4.902, 3.564, 14.258], [9.626, 8.748, 13.952], [8.683, 1.554, 14.72]]}, "run_times": ["melt and quench of 2 cells with the learned potential PET-MAD, 64 runs (163 atoms): 2,093 to 5,482 s each on 4 vCPUs (AMD EPYC, Intel Xeon).", "r²SCAN relaxation, 128 runs (163 atoms): 359 to 2,235 s each on 16 vCPUs (AMD EPYC, Intel Xeon).", "HSE06 single point, 4 runs (163 atoms): 521 to 1,198 s each on 16 vCPUs (AMD EPYC, Intel Xeon)."]}